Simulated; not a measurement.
{"formula": "Sr3Au4Ge4", "space_group": "Immm", "property": "optical response and colour of a metal", "method": {"name": "r²SCAN", "program": "dft", "known_error": "In our tests on 21 metals, its reflectance near 633 nm missed the measured one by 4 percentage points in the median, but by 19 to 28 in copper, TiN and AuAl₂, and in an earlier test by 38 in VN."}, "notes": ["The spectrum is that of independent particles, without local fields or spin–orbit coupling. The free electrons' damping isn't calculated, but taken as 0.1 eV. The transitions between bands are smeared by 0.1 eV, and their lifetimes, which would smooth peaks and dips, are left out.", "A reflectance is a flat surface's at normal incidence, and the colour is that of its mirror reflection in daylight. They and ε are means over polarisations. The film is free-standing and has that mean ε, and the sunlight is AM1.5G. The sphere is far smaller than the wavelength, and a value for a range is a mean over photon energy.", "r²SCAN puts the filled d bands of Au too high, so any transitions from them begin too low, in a true metal by some tenths of an eV.", "The lowest plasmon is taken as the first energy at which ε₁ rises through zero with an ε₂ under 2, or under 5 if that zero is sharp. The strongest peak of energy loss can lie far higher. Over 8 eV ε₁ often grazes zero, so the plasmon can be many eV wide, and another zero could have counted. Its energy hasn't been tested against measurement."], "structure": {"cell": {"a": 4.495, "b": 4.523, "c": 25.472}, "sites": [["Sr", "2a", 0, 0, 0], ["Sr", "4j", 0.5, 0, 0.1492], ["Au", "4i", 0, 0, 0.2494], ["Au", "4j", 0.5, 0, 0.4041], ["Ge", "4i", 0, 0, 0.4514], ["Ge", "4j", 0.5, 0, 0.304]], "relaxed_in": "r²SCAN", "starting_structure": "a calculated one from the Open Quantum Materials Database"}, "values": {"unscreened_plasma_energy_of_free_electrons_eV": 3.95, "least_unscreened_plasma_energy_over_polarisations_eV": 3.37, "polarisation_of_plasmon_and_onset": "along a", "lowest_plasmon_eV": 12.43, "interband_onset_eV": null, "reflectance_percent": {"450 nm": 41, "550 nm": 49, "633 nm": 47, "650 nm": 48}, "permittivity_at_633_nm": {"ε1": 0.71, "ε2": 10}, "interband_ε2": {"0.5 eV": 40, "0.75 eV": 37, "1 eV": 28, "1.25 eV": 19, "1.5 eV": 11, "2 eV": 10, "3 eV": 10, "5 eV": 7.4}, "colour_CIELAB": {"L*": 75, "a*": -4, "b*": 7, "C*": 9}, "sunlight_absorbed_by_an_opaque_piece_percent": 46, "daylight_through_a_10_nm_film_percent": 37, "width_of_hyperbolic_range_eV": 0.22, "absorption_of_a_small_sphere_in_water_um2_per_um3": {"400 to 700 nm": 21, "700 to 1350 nm": 9.0}, "mean_interband_ε2_from_800_to_2500_nm": 27}, "ground_state": {"method": "r²SCAN", "program": "dft", "energy_above_hull_meV_per_atom": 0, "magnetic_order": "none"}, "notes_on_the_results": {"notes": ["The free electrons' plasma energy is 3.95 eV (4.5 along a, 3.9 along b and 3.4 along c). The plasmon is given for light polarised along a, where the crystal conducts best. That polarisation's ε₁ first rises through zero at 1.62 eV, but with an ε₂ of 11 that is too damped to count as a plasmon. The lowest zero that is sharp, or has little loss, is the plasmon at 12.43 eV.", "Up to 8 eV, the mean ε₂ of the transitions between bands has a local peak of 12 at 2.3 eV. For light polarised along a, the ε₂ of the transitions between bands is already over 1 at 0.3 eV, the lowest energy that is looked at, so no onset is given. A clear window, in which it stays under 1 just above the plasmon, is looked for only where the plasmon lies under 5 eV.", "At 633 nm, by axis, ε is 3.2 + 14i along a, 8.1 + 7.4i along b and −9.2 + 10i along c. Depending on the polarisation, it reflects 44% along a, 32% along b and 66% along c, a contrast of 34 points.", "Between 0.5 and 5 eV, a small sphere of it in water absorbs with its most prominent peak at 1.52 eV, where its cross-section for each volume is 11 μm² per μm³ and ε is 2.0 + 5.1i for the polarisation that absorbs most. By 5 eV that cross-section has risen further, to 56. The sphere's plasmon needs ε₁ near −3.5 and a small ε₂.", "From 1.68 eV to 1.90 eV the crystal is hyperbolic: ε₁ is negative for one polarisation and positive for another, and in both larger in size than ε₂. The loss matters least at 1.76 eV, where ε is 2.3 + 12i along a, 6.2 + 5.0i along b and −14 + 12i along c. Its lower end is set by the positive ε₁, and just beyond it ε is 4.6 + 4.7i along b. Its upper end is set by the negative ε₁, and just beyond it ε is −10 + 10i along c."]}, "run_times": {"this_property": ["r²SCAN single point with independent-particle optics (11 atoms, 240 k-points, 172 bands, k·p interpolation between the k-points): 3.2 min on 4 vCPUs (AMD EPYC)."]}}